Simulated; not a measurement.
{"formula": "Mg3Au4In4", "space_group": "Immm", "property": "optical response and colour of a metal", "method": {"name": "r²SCAN", "program": "dft", "known_error": "In our tests on 21 metals, its reflectance near 633 nm missed the measured one by 4 percentage points in the median, but by 19 to 28 in copper, TiN and AuAl₂, and in an earlier test by 38 in VN."}, "notes": ["The spectrum is that of independent particles, without local fields or spin–orbit coupling. The free electrons' damping isn't calculated, but taken as 0.1 eV. The transitions between bands are smeared by 0.1 eV, and their lifetimes, which would smooth peaks and dips, are left out.", "A reflectance is a flat surface's at normal incidence, and the colour is that of its mirror reflection in daylight. They and ε are means over polarisations. The film is free-standing and has that mean ε, and the sunlight is AM1.5G. The sphere is far smaller than the wavelength, and a value for a range is a mean over photon energy.", "r²SCAN puts the filled d bands of Au too high, so any transitions from them begin too low, in a true metal by some tenths of an eV.", "The lowest plasmon is taken as the first energy at which ε₁ rises through zero with an ε₂ under 2, or under 5 if that zero is sharp. The strongest peak of energy loss can lie far higher. Over 8 eV ε₁ often grazes zero, so the plasmon can be many eV wide, and another zero could have counted. Its energy hasn't been tested against measurement."], "caution": "The crystal's structure or ground state is in some doubt; see the notes after the results.", "values": {"unscreened_plasma_energy_of_free_electrons_eV": 6.35, "least_unscreened_plasma_energy_over_polarisations_eV": 6.2, "polarisation_of_plasmon_and_onset": "none, as they are those of the mean ε", "lowest_plasmon_eV": 10.78, "interband_onset_eV": null, "reflectance_percent": {"450 nm": 75, "550 nm": 80, "633 nm": 83, "650 nm": 83}, "permittivity_at_633_nm": {"ε1": -27, "ε2": 16}, "interband_ε2": {"0.5 eV": 136, "0.75 eV": 83, "1 eV": 62, "1.25 eV": 43, "1.5 eV": 32, "2 eV": 15, "3 eV": 7.6, "5 eV": 2.6}, "plasmonic_quality_−ε1/ε2_at_633_nm": 1.6, "colour_CIELAB": {"L*": 92, "a*": 0, "b*": 4, "C*": 4}, "sunlight_absorbed_by_an_opaque_piece_percent": 19, "daylight_through_a_10_nm_film_percent": 22, "width_of_hyperbolic_range_eV": 0.0, "absorption_of_a_small_sphere_in_water_um2_per_um3": {"400 to 700 nm": 11, "700 to 1350 nm": 1.9}, "mean_interband_ε2_from_800_to_2500_nm": 65}, "structure": {"cell": {"a": 3.329, "b": 8.222, "c": 16.625}, "sites": [["Mg", "2a", 0, 0, 0], ["Mg", "4j", 0.5, 0, 0.4066], ["Au", "4h", 0, 0.2186, 0.5], ["Au", "4i", 0, 0, 0.2656], ["In", "8l", 0, 0.308, 0.3387]], "relaxed_in": "r²SCAN", "starting_structure": "a guess, made by putting other elements into a known structure and scaling its cell"}, "ground_state": {"method": "r²SCAN", "program": "dft", "energy_above_hull_meV_per_atom": 87, "magnetic_order": "none"}, "notes_on_the_results": {"notes": ["The free electrons' plasma energy is 6.35 eV (6.2 along a, 6.6 along b and 6.3 along c). With the transitions between bands, the lowest plasmon lies at 10.78 eV, where the mean ε₁ rises through zero and ε₂, with the free electrons' part, is 1.1.", "The mean ε₂ of the transitions between bands is already over 1 at 0.3 eV, the lowest energy that is looked at, so no onset is given. A clear window, in which it stays under 1 just above the plasmon, is looked for only where the plasmon lies under 5 eV.", "At 633 nm, depending on the polarisation, it reflects 80% along a, 85% along b and 83% along c, a contrast of 5 points.", "Between 0.5 and 5 eV, a small sphere of it in water absorbs with its most prominent peak at 4.87 eV, where its cross-section for each volume is 207 μm² per μm³ and ε is −3.5 + 1.9i for the polarisation that absorbs most. The sphere's plasmon needs ε₁ near −3.5 and a small ε₂.", "The remaining notes are on the crystal's structure and ground state.", "The crystal's relaxation moved far from the starting structure."]}, "run_times": {"this_property": ["r²SCAN single point with independent-particle optics (11 atoms, 320 k-points, 160-point k-mesh for the optics, 148 bands, k·p interpolation between the k-points): 2.0 min on 4 vCPUs (AMD EPYC)."]}}